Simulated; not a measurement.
{"formula": "Y8CP3Se4", "space_group": "R-3m", "property": "optical response and colour of a metal", "method": {"name": "r²SCAN", "program": "dft", "known_error": "In our tests on 21 metals, its reflectance near 633 nm missed the measured one by 4 percentage points in the median, but by 19 to 28 in copper, TiN and AuAl₂, and in an earlier test by 38 in VN."}, "notes": ["The spectrum is that of independent particles, without local fields or spin–orbit coupling. The free electrons' damping isn't calculated, but taken as 0.1 eV. The transitions between bands are smeared by 0.1 eV, and their lifetimes, which would smooth peaks and dips, are left out.", "A reflectance is a flat surface's at normal incidence, and the colour is that of its mirror reflection in daylight. They and ε are means over polarisations. The film is free-standing and has that mean ε, and the sunlight is AM1.5G. The sphere is far smaller than the wavelength, and a value for a range is a mean over photon energy. The dip is the lowest clear local minimum from 390 to 750 nm, and its place is only rough.", "The lowest plasmon is taken as the first energy at which ε₁ rises through zero with an ε₂ under 2, or under 5 if that zero is sharp. The strongest peak of energy loss can lie far higher. Over 8 eV ε₁ often grazes zero, so the plasmon can be many eV wide, and another zero could have counted. Its energy hasn't been tested against measurement."], "structure": {"cell": {"a": 7.946, "c": 19.908}, "sites": [["Y", "6c", 0, 0, 0.2566], ["Y", "18h", 0.1568, 0.8432, 0.0728], ["C", "3a", 0, 0, 0], ["P", "9e", 0.5, 0, 0], ["Se", "3b", 0, 0, 0.5], ["Se", "9d", 0.5, 0, 0.5]], "relaxed_in": "r²SCAN", "starting_structure": "a calculated one from the Alexandria database"}, "values": {"unscreened_plasma_energy_of_free_electrons_eV": 3.83, "least_unscreened_plasma_energy_over_polarisations_eV": 3.29, "polarisation_of_plasmon_and_onset": "across c", "lowest_plasmon_eV": 16.71, "interband_onset_eV": null, "reflectance_percent": {"450 nm": 27, "550 nm": 26, "633 nm": 19, "650 nm": 17}, "permittivity_at_633_nm": {"ε1": 5.7, "ε2": 2.4}, "dip_in_reflectance": {"wavelength_nm": 720, "reflectance_percent": 13}, "interband_ε2": {"0.5 eV": 10, "0.75 eV": 4.2, "1 eV": 2.8, "1.25 eV": 1.8, "1.5 eV": 2.6, "2 eV": 2.4, "3 eV": 5.4, "5 eV": 7.6}, "colour_CIELAB": {"L*": 57, "a*": -6, "b*": -3, "C*": 7}, "sunlight_absorbed_by_an_opaque_piece_percent": 63, "daylight_through_a_10_nm_film_percent": 61, "width_of_hyperbolic_range_eV": 0.14, "absorption_of_a_small_sphere_in_water_um2_per_um3": {"400 to 700 nm": 10, "700 to 1350 nm": 19}, "mean_interband_ε2_from_800_to_2500_nm": 3.5}, "ground_state": {"method": "r²SCAN", "program": "dft", "energy_above_hull_meV_per_atom": 10, "magnetic_order": "none"}, "notes_on_the_results": {"notes": ["The free electrons' plasma energy is 3.83 eV (4.1 across c and 3.3 along c). The plasmon is given for light polarised across c, where the crystal conducts best. That polarisation's ε₁ first rises through zero at 1.52 eV, but with an ε₂ of 2.0 that is too damped to count as a plasmon. With such a loss a zero counts only if its width is under a fifth of its energy, and this one's width is 0.32 eV. The lowest zero that is sharp, or has little loss, is the plasmon at 16.71 eV. By axis, the lowest plasmons are: none under 8 eV (a zero at 1.52 eV is too damped) across c and 1.12 eV along c.", "Up to 8 eV, the mean ε₂ of the transitions between bands has a local peak of 9.5 at 5.6 eV. For light polarised across c, the ε₂ of the transitions between bands is already over 1 at 0.3 eV, the lowest energy that is looked at, so no onset is given. A clear window, in which it stays under 1 just above the plasmon, is looked for only where the plasmon lies under 5 eV.", "At 633 nm, depending on the polarisation, it reflects 18% across c and 22% along c, a contrast of 4 points.", "Between 0.5 and 5 eV, a small sphere of it in water absorbs with its most prominent peak at 1.32 eV, where its cross-section for each volume is 38 μm² per μm³ and ε is −3.1 + 2.5i for the polarisation that absorbs most. The sphere's plasmon needs ε₁ near −3.5 and a small ε₂.", "From 1.21 eV to 1.35 eV the crystal is hyperbolic: ε₁ is negative for one polarisation and positive for another, and in both larger in size than ε₂. The loss matters least at 1.26 eV, where ε is −4.3 + 2.8i across c and 3.2 + 2.1i along c. Its lower end is set by the positive ε₁, and just beyond it ε is 1.9 + 2.0i along c. Its upper end is set by the negative ε₁, and just beyond it ε is −2.4 + 2.4i across c."]}, "run_times": {"this_property": ["r²SCAN single point with independent-particle optics (16 atoms, 6×6×6 k-mesh, 229 bands, k·p interpolation between the k-points): 2.8 min on 4 vCPUs (AMD EPYC)."]}}